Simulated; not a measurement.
{"formula": "CoNiRh2", "space_group": "P4/mmm", "property": "Bader charges", "method": {"name": "r²SCAN, with Bader's analysis of the density", "program": "our DFT code", "known_error": "In our tests on over 100 crystals, our DFT code's and VASP's mean charges of an element differed by 0.01 e in the median, and by about 0.3 e at most, in perchlorates, where our DFT code's match a calculation with all the electrons."}, "notes": ["A Bader charge is not an oxidation state: in a salt it's usually smaller, and in an alloy it also counts how the atoms share the space.", "Our own script averages the atoms' charges, and gives any maximum of the density on a bond between two like atoms of a non-metal or metalloid to those atoms.", "Electrons between the atoms, as in an electride, count as an atom's unless the density has a maximum there.", "The remaining notes are on the crystal's structure and ground state.", "r²SCAN puts the magnetic metals Cr, Fe and Co too low in energy beside many of their compounds, so one that has been made can seem unstable, most of all where that element is among its competing phases.", "r²SCAN can give a metal moments that are too large, or that the real one lacks, and can choose the wrong order."], "caution": "The crystal's structure or ground state is in some doubt; see the notes after the results.", "values": {"mean_charges_e": {"Co": 0.45, "Ni": 0.13, "Rh": -0.29}, "mean_basin_volumes_Å3": {"Co": 10.2, "Ni": 10.6, "Rh": 14.8}}, "structure": {"cell": {"a": 3.79, "c": 3.507}, "sites": [["Co", "1a", 0, 0, 0], ["Ni", "1c", 0.5, 0.5, 0], ["Rh", "2e", 0, 0.5, 0.5]], "relaxed_in": "r²SCAN", "starting_structure": "a calculated one from the Alexandria database"}, "ground_state": {"method": "r²SCAN", "program": "our DFT code", "energy_above_hull_meV_per_atom": 16, "magnetic_order": "ferromagnetic"}, "notes_on_the_results": {"notes": ["The remaining notes are on the crystal's structure and ground state.", "The ground state leaves out spin–orbit coupling, which is strong on Rh, and can change or remove the moments, and with them the order and any gap."]}, "run_times": {"this_property": ["Our DFT code, r²SCAN single point with Bader charges (4 atoms, 4,312 k-points, spin-polarised): 90 s on 4 vCPUs (Intel Xeon)."]}}